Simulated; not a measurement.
{"formula": "BiGaO3", "space_group": "R3c", "property": "dielectric response", "method": {"name": "r²SCAN perturbation theory, at 0 K", "program": "dft", "known_error": "In our tests of r²SCAN on salts of Pb or Bi, without spin–orbit coupling, the static permittivity was typically 17% from the measured one and up to 68% (12 crystals), and no electronic permittivity under 10 was compared with a measurement."}, "notes": ["r²SCAN can greatly overstate the polar distortion of a salt of Pb or Bi, and the frequencies and the static permittivity may then be well off.", "The indices and the reflectance, at normal incidence, hold well below the gap and above the vibrations, and the polarisability is by Clausius and Mossotti's relation. A single permittivity is a mean over directions, and the single index and the reflectance follow from the mean electronic permittivity. The principal indices are listed lowest first, and the birefringence is their spread.", "Tensors have x along a and y in the plane of a and b, and a Born tensor is that of the atom at its site's listed position, with a row for each direction of the field.", "The listed frequencies are harmonic, at Γ and transverse, with each degenerate set given once. Stability away from Γ wasn't calculated.", "The static permittivity is for a cell that keeps its shape, so it leaves out any part from a piezoelectric strain.", "The remaining notes are on the crystal's structure and ground state.", "With spin–orbit coupling a gap in r²SCAN is usually too narrow, so it needn't be nearer the real one than the gap without."], "caution": "Some of these results are doubtful; see the notes after them.", "structure": {"cell": {"a": 5.528, "c": 13.744}, "sites": [["Bi", "6a", 0, 0, 0], ["Ga", "6a", 0, 0, 0.2228], ["O", "18b", 0.1174, 0.3508, 0.2878]], "relaxed_in": "r²SCAN", "starting_structure": "a calculated one from the Materials Project"}, "values": {"static_permittivity": 37.9, "electronic_permittivity": 5.51, "ionic_permittivity": 32.4, "refractive_index": 2.35, "principal_refractive_indices": [2.304, 2.37, 2.37], "birefringence": 0.066, "reflectance_below_the_gap": 0.162, "electronic_polarisability_Å3_per_formula_unit": 8.69, "static_permittivity_tensor": [[43.8, 0, 0], [0, 43.8, 0], [0, 0, 26.2]], "electronic_permittivity_tensor": [[5.62, 0, 0], [0, 5.62, 0], [0, 0, 5.31]], "born_charges_e": [{"site": "Bi", "mean": 4.65, "tensor": [[4.77, -0.35, 0], [0.35, 4.77, 0], [0, 0, 4.4]]}, {"site": "Ga", "mean": 3.41, "tensor": [[3.46, -0.11, 0], [0.11, 3.46, 0], [0, 0, 3.31]]}, {"site": "O", "mean": -2.69, "tensor": [[-2.63, -0.3, 0.56], [-0.09, -2.86, 0.22], [0.56, 0.03, -2.57]]}], "infrared_active_frequencies_cm-1": [81, 137, 152, 224, 233, 262, 274, 298, 371, 383, 424, 558, 574], "permittivity_that_each_adds": [6.1, 10.2, 2.4, 1.19, 0.36, 7.66, 0.41, 3.35, 0.03, 0.4, 0.03, 0.21, 0.02], "other_optical_frequencies_cm-1": [117, 264, 324, 482, 690], "highest_polar_longitudinal_frequency_cm-1": 616}, "ground_state": {"method": "r²SCAN", "program": "dft", "energy_above_hull_meV_per_atom": 51, "magnetic_order": "none"}, "notes_on_the_results": {"notes": ["The k-mesh may be coarse for the vibrations. It wasn't refined further, since a small error in their forces would change the static permittivity by under 4%.", "Of the 32.4 that the ions add to the mean permittivity, 10.2 comes from the vibration at 137 cm⁻¹ (kinetic energy 39% Bi, 31% O and 30% Ga), 7.66 from that at 262 cm⁻¹ (56% O and 43% Ga) and 6.10 from that at 81 cm⁻¹ (88% Bi). The polar vibrations' mean frequency, weighted by what each adds and taken over inverse squares, is 135 cm⁻¹.", "The lowest optical vibration's kinetic energy is 88% Bi, and the highest one's 99% O.", "The remaining notes are on the crystal's structure and ground state.", "Another structure of this formula, a measured one (COD 4002370) in space group Pcca, lies 35 meV per atom below the crystal.", "Without spin–orbit coupling, a wide gap in r²SCAN of an oxide of Bi is typically within about 10% of the measured edge of absorption."]}, "run_times": {"this_property": ["r²SCAN DFPT Γ-point phonons, permittivity and Born charges with their ground state (10 atoms, 4×4×4 k-mesh, further k-points of its own for the field's response): 15 s on 16 vCPUs (AMD EPYC)."]}}